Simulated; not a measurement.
{"material": "amorphous SiO₂/largely crystalline HfO₂ with an oxide layer of 75% Y and 25% Li", "family": "dipole layers between amorphous silica and largely crystalline hafnia", "design": {"dopant": "Li", "codopant": "Y", "share": 75}, "added_cations_1e14_per_cm2": {"Li": 1.81, "Y": 5.44}, "method": "Learned potentials made this structure. NEP89 quenched the two films, and PET-MAD relaxed them, and then, with every mass set to 25 u, melted the middle of the stack at 5000 K, held it at 3200 K for 4.5 ps, cooled it to 1400 K in 9 ps and then to 100 K, and relaxed it. r²SCAN at 500 eV (PAW, Γ point, dipole correction) then relaxed it for up to 12 steps, towards 0.12 eV/Å. Atoms tagged 0 stayed where the potentials put them, and those tagged 2 moved as one body. The undoped stacks' and crystalline oxides' values were calculated beforehand in the DFT code, with the same PAW files. A threshold shift is the vacuum step of a blank, which is the same stack with a layer of HfO₂, less this stack's.", "check_against_measurements": "This method missed its check: for six elements, differences between mean shifts were 0.32 V off, where 0.25 was allowed and predicting no change gives 0.44. That supports a large change's direction, and not its size. The other quantities are unchecked. No measured shift was compared for Li. Measured with Y alone, in other stacks: −0.14 V for 0.1 nm of its oxide, and −0.22 V for 0.7 nm (Zheng et al., IEEE Transactions on Electron Devices, 2022).", "limits": "There is no silicon channel, gate metal or fixed charge, and the layer was put at the interface by hand. The potentials have no explicit long-range electrostatics. PET-MAD's energies favour large dipoles more than r²SCAN's do, so it probably exaggerates differences between layers. The slab's free faces can set its gap. The melt's height is fixed by an assumed volume for each oxide, which the added thickness mostly repeats.", "note": "This is one small glass. Its step scatters from glass to glass by 0.6 to 1.2 V, depending on the layer, so only the mean of many is a prediction. A state's shares are as the DFT code divides it among the atoms, and another division would give other shares.", "zero_of_the_shifts": "The blank only adds HfO₂ to HfO₂, which should shift nothing, yet its vacuum step lies 0.26 ± 0.05 V from that of the stack with no layer, for an unknown cause. So the zero of these shifts is unsure by about that much, and those from the blank were mostly more negative than the measured ones.", "threshold_shift_of_all_cells_V": {"mean": -0.529, "standard_error": 0.073, "cells": 128, "mean_from_the_stack_with_no_layer": -0.265}, "r2SCAN": {"vacuum_step_hafnia_less_silica_eV": -1.097, "slab_gap_eV": 4.567, "highest_filled_state_shares": {"Si": 0.0, "O": 0.95, "Hf": 0.03, "Li": 0.01, "Y": 0.01}, "lowest_empty_state_shares": {"Si": 0.01, "O": 0.44, "Hf": 0.49, "Li": 0.01, "Y": 0.04}, "threshold_shift_V": -1.305, "largest_force_left_eV_per_angstrom": 0.108, "dopants": {"Li": {"effective_coordination_number": 2.97, "oxygen_bond_angstrom": 1.894, "share_of_its_oxygens_on_Si": 0.67, "share_of_its_oxygens_on_Hf": 0.5}, "Y": {"effective_coordination_number": 5.61, "oxygen_bond_angstrom": 2.272, "share_of_its_oxygens_on_Si": 0.63, "share_of_its_oxygens_on_Hf": 0.41}}, "Si_O_Si_bridges": 39, "oxygens_on_one_Si": 18, "O_O_bonds": 0}, "structure_from_the_learned_potentials": {"cell_angstrom": [10.5, 10.5, 29.0], "elements": "Si O O O O O Si Si Si O O Si O O O O Si O Si O O Si Si O O O Si O O Si O O Si Si O Si O Si O O Si Si Si O O O O O Si O O O O O O O O O Si O O O Si O Si O Si O O O Si O Hf Hf Hf O O O O O O O O O O O O Hf Hf Hf O O Hf Hf Hf O Hf Hf O Hf Hf O O O O O Hf O O O Hf Hf O Hf O O O Hf O Hf O O O O O O O O Hf O O O O O O Hf Hf Hf O Hf O O O O O O O O Li Li O Y O O Y Y Y O O O Y Y", "tags": "111000101110100101011000000101000111100011001001010100101011011010010101222211222112211111121122212121211122111121112212211112222212212122211122111111111111111111", "positions_angstrom": [[9.81, 6.61, 11.103], [9.019, 5.566, 10.097], [5.58, 9.225, 10.523], [1.648, 9.165, 5.82], [3.771, 7.743, 5.443], [7.476, 1.032, 6.084], [9.46, 6.528, 14.239], [8.667, 5.42, 8.497], [1.283, 5.066, 15.584], [2.607, 0.67, 13.293], [5.619, 3.892, 11.249], [5.131, 8.196, 6.23], [8.748, 10.081, 12.41], [7.151, 5.95, 8.377], [3.136, 3.356, 7.386], [6.481, 0.469, 15.462], [9.757, 3.975, 6.474], [9.29, 6.468, 12.629], [4.71, 3.02, 7.358], [3.771, 2.022, 11.172], [1.911, 4.422, 9.453], [0.182, 9.459, 6.437], [2.316, 7.725, 6.139], [6.136, 0.165, 8.106], [9.752, 8.157, 6.099], [8.655, 4.036, 7.663], [6.038, 0.501, 6.546], [4.217, 8.576, 12.559], [9.465, 2.635, 5.669], [1.718, 4.82, 11.003], [4.958, 1.707, 6.42], [1.26, 6.576, 5.72], [10.224, 6.617, 6.284], [4.768, 7.931, 11.209], [4.623, 4.826, 13.61], [5.127, 2.543, 10.475], [9.268, 8.025, 14.867], [5.891, 5.716, 7.388], [1.317, 1.88, 8.687], [0.708, 3.971, 7.191], [6.474, 10.361, 9.665], [4.82, 5.099, 12.005], [0.189, 0.71, 8.846], [9.818, 6.382, 7.856], [5.059, 1.853, 13.625], [0.458, 9.828, 8.012], [9.933, 0.17, 5.721], [6.092, 1.178, 10.624], [9.016, 1.282, 6.437], [1.173, 3.627, 11.898], [6.062, 6.858, 6.214], [10.37, 0.26, 10.361], [9.345, 1.273, 8.058], [4.539, 5.926, 8.279], [3.61, 7.622, 10.116], [2.402, 7.455, 7.749], [9.673, 8.172, 10.693], [9.585, 5.311, 5.546], [2.102, 0.007, 14.693], [3.257, 5.07, 11.557], [4.741, 8.423, 7.8], [7.79, 2.145, 14.104], [9.207, 9.724, 10.933], [5.104, 2.772, 8.902], [6.29, 1.869, 14.657], [5.697, 9.625, 5.723], [1.774, 3.389, 8.257], [0.888, 6.201, 11.081], [5.662, 4.224, 6.788], [5.502, 6.523, 11.585], [3.788, 7.325, 8.556], [7.984, 9.926, 9.841], [4.444, 4.47, 23.118], [7.944, 9.723, 23.136], [6.193, 1.806, 22.021], [7.944, 0.691, 21.743], [2.657, 7.324, 19.864], [9.649, 1.536, 16.07], [6.195, 8.428, 23.505], [4.444, 3.217, 21.533], [7.947, 8.472, 21.55], [8.015, 7.299, 17.959], [8.154, 10.02, 17.688], [6.191, 5.617, 23.55], [6.19, 0.372, 23.557], [5.984, 6.094, 16.065], [6.167, 2.13, 19.843], [2.853, 6.167, 18.181], [4.466, 8.802, 19.41], [6.272, 6.126, 18.176], [6.238, 7.341, 19.874], [4.444, 0.69, 21.735], [9.62, 6.03, 18.21], [0.943, 3.278, 19.492], [4.443, 9.724, 23.132], [0.943, 0.691, 21.736], [0.943, 4.472, 23.123], [7.876, 3.426, 19.436], [4.446, 8.47, 21.549], [4.784, 4.743, 15.691], [7.942, 4.47, 23.121], [2.509, 4.576, 19.307], [2.693, 0.374, 23.554], [9.814, 4.568, 19.528], [6.228, 9.829, 19.51], [4.298, 2.093, 17.855], [2.695, 7.06, 22.03], [9.69, 3.178, 23.496], [9.662, 2.047, 19.852], [4.498, 4.768, 17.756], [4.475, 3.35, 19.382], [0.917, 8.725, 19.424], [9.696, 8.43, 23.506], [7.972, 8.786, 19.386], [7.971, 4.794, 17.78], [6.061, 3.153, 15.706], [7.944, 5.946, 21.737], [9.693, 1.809, 22.025], [4.303, 9.984, 17.745], [9.695, 7.061, 22.031], [2.695, 5.619, 23.551], [2.61, 9.863, 19.584], [9.74, 9.858, 19.667], [9.758, 7.286, 19.857], [2.714, 2.07, 19.891], [2.695, 3.178, 23.488], [0.939, 3.218, 21.539], [9.694, 0.373, 23.557], [2.694, 1.807, 22.019], [7.943, 3.218, 21.536], [4.489, 7.305, 18.019], [9.693, 5.618, 23.551], [0.945, 5.943, 21.737], [0.959, 7.188, 17.836], [0.944, 8.469, 21.549], [9.661, 0.828, 18.05], [0.943, 9.725, 23.132], [6.194, 7.061, 22.029], [6.192, 3.176, 23.49], [2.741, 0.758, 18.003], [6.185, 4.629, 19.586], [2.484, 1.003, 15.914], [4.445, 5.943, 21.732], [2.694, 8.431, 23.503], [8.744, 5.299, 14.929], [2.745, 5.726, 16.056], [2.624, 8.992, 15.008], [0.489, 10.251, 14.626], [3.613, 7.814, 14.117], [0.966, 2.183, 16.012], [0.992, 2.042, 17.951], [0.706, 8.413, 15.883], [7.97, 2.19, 17.877], [0.633, 6.298, 14.678], [8.449, 3.432, 15.919], [8.79, 0.078, 14.518], [4.534, 0.247, 12.314], [0.305, 4.791, 16.875], [1.668, 3.686, 14.866], [0.82, 9.895, 17.629], [6.173, 0.711, 17.753], [2.741, 2.898, 13.093]]}, "structure_after_r2SCAN": {"cell_angstrom": [10.5, 10.5, 29.0], "elements": "Si O O O O O Si Si Si O O Si O O O O Si O Si O O Si Si O O O Si O O Si O O Si Si O Si O Si O O Si Si Si O O O O O Si O O O O O O O O O Si O O O Si O Si O Si O O O Si O Hf Hf Hf O O O O O O O O O O O O Hf Hf Hf O O Hf Hf Hf O Hf Hf O Hf Hf O O O O O Hf O O O Hf Hf O Hf O O O Hf O Hf O O O O O O O O Hf O O O O O O Hf Hf Hf O Hf O O O O O O O O Li Li O Y O O Y Y Y O O O Y Y", "tags": "111000101110100101011000000101000111100011001001010100101011011010010101222211222112211111121122212121211122111121112212211112222212212122211122111111111111111111", "positions_angstrom": [[9.862, 6.575, 11.071], [9.056, 5.53, 10.082], [5.667, 9.161, 10.472], [1.648, 9.165, 5.82], [3.771, 7.743, 5.443], [7.476, 1.032, 6.084], [9.519, 6.433, 14.176], [8.667, 5.42, 8.497], [1.366, 4.934, 15.458], [2.706, 0.556, 13.165], [5.708, 3.81, 11.222], [5.131, 8.196, 6.23], [8.744, 9.966, 12.354], [7.151, 5.95, 8.377], [3.136, 3.356, 7.386], [6.558, 0.36, 15.331], [9.757, 3.975, 6.474], [9.297, 6.425, 12.575], [4.71, 3.02, 7.358], [3.835, 1.937, 11.107], [1.89, 4.435, 9.431], [0.182, 9.459, 6.437], [2.316, 7.725, 6.139], [6.136, 0.165, 8.106], [9.752, 8.157, 6.099], [8.655, 4.036, 7.663], [6.038, 0.501, 6.546], [4.474, 8.496, 12.6], [9.465, 2.635, 5.669], [1.774, 4.805, 10.991], [4.958, 1.707, 6.42], [1.26, 6.576, 5.72], [10.224, 6.617, 6.284], [4.88, 7.862, 11.194], [4.653, 4.692, 13.512], [5.197, 2.477, 10.45], [9.395, 7.924, 14.825], [5.891, 5.716, 7.388], [1.317, 1.88, 8.687], [0.708, 3.971, 7.191], [6.539, 10.31, 9.631], [4.882, 5.024, 11.93], [0.189, 0.71, 8.846], [9.818, 6.382, 7.856], [5.162, 1.77, 13.52], [0.458, 9.828, 8.012], [9.933, 0.17, 5.721], [6.178, 1.127, 10.588], [9.016, 1.282, 6.437], [1.256, 3.605, 11.884], [6.062, 6.858, 6.214], [10.393, 0.243, 10.36], [9.345, 1.273, 8.058], [4.539, 5.926, 8.279], [3.667, 7.625, 10.13], [2.402, 7.455, 7.749], [9.739, 8.127, 10.633], [9.585, 5.311, 5.546], [2.221, -0.11, 14.569], [3.342, 5.034, 11.433], [4.741, 8.423, 7.8], [7.91, 2.023, 14.005], [9.246, 9.664, 10.882], [5.104, 2.772, 8.902], [6.402, 1.776, 14.543], [5.697, 9.625, 5.723], [1.774, 3.389, 8.257], [0.939, 6.18, 11.09], [5.662, 4.224, 6.788], [5.594, 6.429, 11.498], [3.788, 7.325, 8.556], [8.05, 9.865, 9.757], [4.556, 4.345, 22.952], [8.056, 9.597, 22.97], [6.305, 1.68, 21.855], [8.056, 0.565, 21.577], [2.766, 7.2, 19.711], [9.787, 1.392, 15.925], [6.307, 8.303, 23.339], [4.557, 3.092, 21.367], [8.059, 8.346, 21.384], [8.111, 7.179, 17.788], [8.274, 9.898, 17.522], [6.303, 5.492, 23.384], [6.302, 0.246, 23.391], [5.998, 6.037, 15.886], [6.283, 2.006, 19.67], [2.958, 6.042, 18.046], [4.579, 8.685, 19.251], [6.372, 6.011, 18.014], [6.34, 7.216, 19.702], [4.556, 0.564, 21.57], [9.71, 5.908, 18.042], [1.044, 3.158, 19.335], [4.555, 9.599, 22.966], [1.055, 0.566, 21.57], [1.055, 4.346, 22.957], [7.978, 3.309, 19.275], [4.558, 8.344, 21.383], [4.86, 4.625, 15.566], [8.054, 4.344, 22.955], [2.612, 4.444, 19.154], [2.806, 0.249, 23.388], [9.916, 4.446, 19.355], [6.349, 9.703, 19.349], [4.412, 1.984, 17.694], [2.807, 6.935, 21.864], [9.802, 3.053, 23.33], [9.78, 1.921, 19.697], [4.603, 4.659, 17.619], [4.58, 3.228, 19.225], [1.032, 8.594, 19.26], [9.809, 8.305, 23.34], [8.088, 8.661, 19.217], [8.052, 4.677, 17.627], [6.178, 3.061, 15.588], [8.056, 5.82, 21.572], [9.805, 1.683, 21.859], [4.423, 9.873, 17.594], [9.807, 6.936, 21.865], [2.807, 5.493, 23.385], [2.72, 9.74, 19.43], [9.858, 9.735, 19.512], [9.856, 7.163, 19.685], [2.824, 1.941, 19.725], [2.807, 3.053, 23.322], [1.051, 3.093, 21.373], [9.807, 0.248, 23.391], [2.806, 1.682, 21.853], [8.055, 3.093, 21.37], [4.576, 7.2, 17.854], [9.805, 5.493, 23.385], [1.057, 5.818, 21.571], [1.071, 7.039, 17.688], [1.056, 8.343, 21.383], [9.786, 0.698, 17.91], [1.056, 9.6, 22.966], [6.306, 6.935, 21.863], [6.304, 3.051, 23.324], [2.858, 0.64, 17.859], [6.288, 4.512, 19.43], [2.586, 0.913, 15.77], [4.557, 5.818, 21.566], [2.806, 8.305, 23.337], [8.774, 5.225, 14.863], [2.811, 5.606, 15.937], [2.826, 8.916, 14.916], [0.626, 10.069, 14.484], [4.337, 8.008, 14.444], [1.08, 2.07, 15.896], [1.101, 1.917, 17.8], [0.912, 8.242, 15.718], [8.111, 2.072, 17.718], [0.689, 6.143, 14.548], [8.583, 3.301, 15.779], [8.89, -0.08, 14.47], [4.632, 0.157, 12.234], [0.368, 4.64, 16.726], [1.759, 3.55, 14.767], [0.947, 9.745, 17.47], [6.29, 0.605, 17.618], [2.828, 2.785, 13.008]]}, "run_times": ["melt and quench of 2 cells with the learned potential PET-MAD, 64 runs (162 atoms): 1,920 to 5,790 s each on 4 vCPUs (AMD EPYC, Intel Xeon).", "r²SCAN relaxation, 128 runs (162 atoms): 92 to 1,271 s each on 16 vCPUs (AMD EPYC, Intel Xeon).", "HSE06 single point, 4 runs (162 atoms): 438 to 804 s each on 16 vCPUs (AMD EPYC, Intel Xeon)."]}